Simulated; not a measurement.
{"formula": "Sc4RuGa", "space_group": "P4/mmm", "property": "Mössbauer parameters", "of": {"nucleus": "99Ru"}, "method": {"name": "r²SCAN", "program": "dft", "known_error": "In our tests its isomer shifts missed 11 measured ones by 0.06 mm/s on average, of a range of 1.9."}, "notes": ["The parameters are for atoms at rest. Velocities are for the γ ray of 89.4 keV. The coupling is eQVzz, for the excited level's tabulated quadrupole moment Q of +231 mb (Stone, IAEA, INDC(NDS)-0833, 2021).", "The hyperfine field rests on the calculated magnetic order, leaves out its orbital and dipolar parts, which can be as large, and isn't given as a value. In our tests on two oxides, with parallel spins, it was 0.9 and 2.9 times the measured one.", "The isomer shift is against Ru metal, from the density at the nucleus by a straight line that is fitted to the measured shifts of 11 sites. Four of those are complex ions, which we calculated in salts of our own choice. We haven't compared this nucleus's calculated couplings with measured ones.", "The gradients are those of the magnetic state, whose order, uneven filling of the orbitals or slight distortion can give a site a gradient or an asymmetry that the structure's symmetry forbids.", "The remaining notes are on the crystal's structure and ground state.", "r²SCAN can give a metal moments that are too large, or that the real one lacks, and can choose the wrong order."], "structure": {"cell": {"a": 3.275, "c": 11.238}, "sites": [["Sc", "2g", 0, 0, 0.3431], ["Sc", "2h", 0.5, 0.5, 0.1339], ["Ru", "1a", 0, 0, 0], ["Ga", "1d", 0.5, 0.5, 0.5]], "relaxed_in": "r²SCAN", "starting_structure": "a calculated one from the Alexandria database"}, "values": {"sites": {"Ru": {"isomer_shift_mm_per_s": -0.07, "quadrupole_coupling_mm_per_s": 0.22, "Vzz_1e21_V_per_m2": 2.78, "asymmetry": 0, "Vzz_axis": "along c", "contact_hyperfine_field_T": null}}}, "ground_state": {"method": "r²SCAN", "program": "dft", "energy_above_hull_meV_per_atom": 74, "magnetic_order": "antiferromagnetic"}, "notes_on_the_results": {"notes": ["At Ru the calculation gives a contact hyperfine field of size 6.7 T.", "By Löwdin's projections, Ru's d orbitals hold 7.60 electrons, and dxy + dx²−y² − (dxz + dyz)/2 − dz² is −0.09, with z along the axis of Vzz. These counts move charge from anions to cations, so they compare only between sites with like neighbours, and to about 0.03 electron. A positive imbalance makes Vzz more positive, but uneven p orbitals, which aren't counted, often outweigh it."]}, "run_times": {"this_property": ["r²SCAN single point with electric field gradients, 2 runs (12 atoms, spin-polarised): 20 s (484 k-points) and 31 s (784 k-points) on 16 vCPUs (AMD EPYC).", "r²SCAN single point (12 atoms, 512 k-points, spin-polarised): 28 s on 16 vCPUs (AMD EPYC).", "Together these used 21 vCPU-minutes."]}}